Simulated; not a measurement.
{"formula": "CoNiIrGa", "space_group": "F-43m", "property": "Mössbauer parameters", "of": {"nucleus": "193Ir"}, "method": {"name": "r²SCAN", "program": "dft", "known_error": "In our tests its isomer shifts missed 7 measured ones by 0.12 mm/s on average, of a range of 2.5, but none was in an alloy."}, "notes": ["The parameters are for atoms at rest. They are calculated with harder PAW data than usual. Velocities are for the γ ray of 73 keV.", "The hyperfine field rests on the calculated magnetic order, leaves out its orbital and dipolar parts, which can be as large, and isn't given as a value. It has hardly been tested at this nucleus, and may be several times off.", "The isomer shift is against Ir metal, from the density at the nucleus by a straight line that is fitted to the measured shifts of 7 sites. So few sites make the known error itself unsure, and five of them are complex ions, which we calculated in salts of our own choice.", "The values leave out spin–orbit coupling.", "The remaining notes are on the crystal's structure and ground state.", "r²SCAN puts the magnetic metals Cr, Fe and Co too low in energy beside many of their compounds, so one that has been made can seem unstable, most of all where that element is among its competing phases.", "r²SCAN can give a metal moments that are too large, or that the real one lacks, and can choose the wrong order."], "structure": {"cell": {"a": 5.845}, "sites": [["Co", "4a", 0, 0, 0], ["Ni", "4c", 0.25, 0.25, 0.25], ["Ir", "4b", 0.5, 0.5, 0.5], ["Ga", "4d", 0.75, 0.75, 0.75]], "relaxed_in": "r²SCAN", "starting_structure": "a calculated one from the Open Quantum Materials Database"}, "values": {"sites": {"Ir": {"isomer_shift_mm_per_s": -0.02, "quadrupole_splitting_mm_per_s": 0, "contact_hyperfine_field_T": null}}}, "ground_state": {"method": "r²SCAN", "program": "dft", "energy_above_hull_meV_per_atom": 70, "magnetic_order": "ferromagnetic"}, "notes_on_the_results": {"notes": ["At Ir the calculation gives a contact hyperfine field of −34.1 T, counted as positive along the crystal's net spin moment.", "By Löwdin's projections, Ir's d orbitals hold 8.19 electrons. These counts move charge from anions to cations, so they compare only between sites with like neighbours, and to about 0.03 electron."]}, "run_times": {"this_property": ["r²SCAN single point with electric field gradients (4 atoms, 27×27×27 k-mesh, spin-polarised, 800 eV cutoff): 2.5 min on 16 vCPUs (Intel Xeon).", "r²SCAN single point with electric field gradients (4 atoms, 20×20×20 k-mesh, spin-polarised, 800 eV cutoff): 3.6 min on 4 vCPUs (Intel Xeon).", "r²SCAN single point (4 atoms, 16×16×16 k-mesh, spin-polarised): 1.8 min on 4 vCPUs (Intel Xeon).", "Together these used 62 vCPU-minutes."]}}